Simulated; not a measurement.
{"material": "amorphous Hf₆₂La₂₅Zr₁₃ oxynitride with 31% N", "nominal_atomic_percent": {"Hf": 23.63, "La": 9.53, "N": 19.18, "O": 42.7, "Zr": 4.96}, "how_its_cells_were_made": "The learned potential PET-MAD-S 1.6 cooled 6 melts of about 100 atoms (starting temperature 4400 to 4500 K) at 96 to 99 K/ps, with its pressure corrected to DFT's, to 45% of their starting temperature, and then to 300 K in a few ps. VASP, in r²SCAN+rVV10 without spin, then relaxed each glass's atoms and volume at 0 K. Springs kept the hot anions from pairing. So fast a quench leaves more disorder than a real glass has, and the composition may really crystallise or unmix.", "cell": "Number 5 of 6. One cell's values scatter about the glass's.", "atoms_in_the_cell": {"Hf": 22, "La": 10, "N": 18, "O": 42, "Zr": 5}, "structure": {"method": "A learned potential's quench, last relaxed in r²SCAN+rVV10 by our DFT code.", "cubic_cell_side_angstrom": 11.16, "positions_angstrom": {"Hf": [[1.1, 6.39, 0.11], [6.81, 0.22, 3.23], [4.01, 0.4, 6.41], [4.46, 5.32, 9.52], [7.48, 3.65, 3.18], [7.03, 1.84, 6.06], [3.84, 5.33, 2.04], [10.23, 1.39, 4.48], [4.27, 2.67, 3.52], [10.11, 1.4, 7.67], [5.86, 3.27, 0.67], [10.46, 9.29, 6.16], [2.17, 3.21, 0.09], [1.44, 9.3, 1.16], [9.64, 4.81, 5.83], [4.71, 8.3, 7.48], [1.32, 3.56, 5.37], [4.26, 0.59, 1.03], [3.72, 3.16, 7.58], [1.82, 0.24, 3.86], [7.08, 9.34, 0.84], [9.78, 9.62, 9.94]], "La": [[4.43, 9.02, 3.82], [2.15, 10.93, 9.27], [1.37, 7.24, 4.14], [7.83, 6.09, 0.45], [5.18, 5.54, 5.3], [10.78, 4.33, 2.39], [7.29, 3.63, 8.66], [1.56, 6.56, 7.78], [6.4, 11.15, 8.99], [9.65, 1.28, 0.77]], "N": [[3.85, 3.14, 1.38], [5.6, 10.19, 2.09], [5.12, 4.7, 7.64], [4.24, 10.2, 7.9], [0.31, 5.16, 4.67], [8.3, 7.98, 2.09], [8.46, 5.54, 9.22], [3.98, 7.33, 9.03], [5.8, 4.68, 2.45], [6.06, 4.71, 10.46], [3.43, 0.85, 2.88], [10.78, 0.09, 6.01], [10.62, 2.84, 6.06], [8.62, 5.2, 3.83], [8.32, 10.74, 2.08], [10.84, 10.0, 0.51], [8.13, 1.12, 7.62], [9.87, 8.54, 4.36]], "O": [[10.32, 5.48, 0.37], [6.65, 8.26, 7.76], [0.35, 2.64, 0.71], [8.67, 6.66, 6.24], [2.03, 8.16, 10.8], [10.74, 5.32, 7.51], [3.74, 7.39, 5.95], [0.08, 7.0, 9.56], [6.27, 7.56, 4.58], [5.65, 9.64, 10.49], [9.38, 2.54, 2.92], [8.16, 1.11, 4.6], [8.29, 10.78, 10.5], [2.66, 1.33, 7.76], [2.85, 10.45, 5.29], [5.71, 1.47, 10.85], [2.68, 1.24, 10.91], [11.01, 0.04, 3.08], [0.94, 8.24, 6.29], [5.99, 3.14, 4.67], [3.27, 10.05, 0.46], [7.92, 3.7, 6.33], [3.5, 7.09, 2.95], [1.32, 4.76, 9.99], [6.06, 1.85, 2.43], [2.32, 4.42, 6.91], [1.98, 9.5, 3.08], [5.86, 7.54, 0.75], [8.36, 8.17, 10.25], [10.89, 0.02, 9.02], [3.5, 6.11, 0.16], [3.35, 2.29, 5.45], [9.6, 8.91, 7.95], [3.33, 4.47, 3.94], [5.39, 1.79, 7.37], [5.71, 0.17, 5.12], [3.47, 3.52, 9.53], [0.57, 7.57, 1.83], [9.82, 2.89, 9.14], [0.98, 2.2, 3.89], [1.76, 4.89, 1.52], [7.88, 3.5, 1.1]], "Zr": [[10.38, 4.82, 9.46], [9.8, 9.37, 2.45], [8.19, 7.23, 4.08], [8.33, 7.3, 8.19], [4.24, 8.2, 10.91]]}}, "density": {"method": "The volume that VASP's r²SCAN+rVV10 gave after the learned potential's quench.", "known_error": "It was 4% from the measured density (root mean square) in 45 oxide glasses and dense films.", "g_per_cm3": 8.0}, "thermal_conductivity": {"method": "Calculated by the harmonic theory of Allen and Feldman, in r²SCAN+rVV10 without spin, by our plane-wave PAW DFT code. That relaxed the cell's atoms again at its volume, to 0.003 eV/Å, and found its force constants by perturbation theory, at 500 eV and Γ. They were interpolated to 4×4×4 wavevectors, with the long-ranged forces of the Born charges. A mode's diffusivity sums its couplings to the others by the heat flux, and we gave that sum's delta function a Gaussian's standard deviation of 1 meV, which is four spacings of the lower half of the modes. The modes have Bose–Einstein statistics, and the structure is frozen at every temperature. Anharmonicity, the long free paths of sound waves, any electrons' heat and a film's interfaces are left out.", "known_error": "It usually reads low, and it failed its check on films. For about 55 bulk oxide glasses at room temperature, it gave a median 0.8 of the measured value, and 0.65 to 1.1 for eight in ten. About a quarter of those were measured as diffusivities, which we multiplied by our own heat capacities. For 19 oxide and nitride films the median was 0.8 too, but that range was 0.5 to 1.6, and it predicted the changes between one laboratory's films no better than assuming none. In–Zn and In–Ga–Zn oxides read 0.45 to 0.75, and no oxide of Hf or Zr could be checked. Other temperatures are nearly unchecked, and the cold values can be much lower still, as Si₃N₄'s was at 100 K.", "cautions": ["Some of these results are doubtful; see the notes after them."], "at_300_k_w_per_m_k": 0.773, "along_x_y_and_z_at_300_k_w_per_m_k": [0.785, 0.787, 0.746], "by_temperature_w_per_m_k": {"100 K": 0.41, "150 K": 0.546, "200 K": 0.648, "250 K": 0.721, "300 K": 0.773, "400 K": 0.837, "500 K": 0.873, "600 K": 0.894}, "notes_on_the_results": {"cautions": ["In this cell, some interpolated modes away from Γ are imaginary, and are left out."]}}, "dielectric_response": {"method": "Perturbation theory in r²SCAN+rVV10 by our DFT code, on a shifted 2×2×2 mesh, with the ions' part from the harmonic modes at Γ. One soft mode can dominate that part in a cell.", "known_error": "These weren't themselves checked against measurements. In 356 oxide cells both constants were a median 2% above those of a method in VASP, whose static constant erred by about 25% against measured oxides. That one was 1.6 to 1.8 times too high for five of nine films with much La or Zr, and only 0.4 to 0.6 of the four highest measured constants, those of Nb₂O₅, SrTa₂O₆, LaLuO₃ and a bismuth borate.", "electronic_dielectric_constant": 5.14, "static_dielectric_constant": 38.3, "mean_born_charges_e": {"Hf": 4.69, "La": 4.29, "N": -3.22, "O": -2.67, "Zr": 4.79}}, "run_times": ["r²SCAN+rVV10 relaxation, perturbation theory with a field and Allen–Feldman sums in our DFT code (97 atoms): 786 s on 16 vCPUs (AMD EPYC)."]}